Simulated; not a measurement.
{"formula": "V4SiSb2", "space_group": "I4/mcm", "property": "magnetic moments under pressure", "method": {"name": "r²SCAN, from cells of slightly less and more volume with the shape and atoms relaxed, at 0 K", "program": "dft", "known_error": "In our tests of r²SCAN on three strongly magnetic metals, the net moment's fall with pressure was within 12% of the measured one in two of them, but three times too small in YFe₂, and in 29 crystals whose d ln m/d ln V was 1 or more, another meta-GGA found no magnetic order in half, and typically differed by a factor of two in the rest."}, "notes": ["r²SCAN can give V, Cr or Mn moments that are too large, or that the real metal lacks, and may then make it far too soft. In one test, on ten metals in which a third or more of the atoms were of those elements and had at least 1 μB, three bulk moduli were 24 to 43% below the measured ones, and the rest within 18%.", "The values leave out spin–orbit coupling.", "The remaining notes are on the crystal's structure and ground state.", "r²SCAN can give a metal moments that are too large, or that the real one lacks, and can choose the wrong order."], "values": {"log_moment_slope_with_log_volume": 2.81, "hydrostatic_bulk_modulus_GPa": 88.2}, "structure": {"cell": {"a": 10.024, "c": 4.718}, "sites": [["V", "16k", 0.0801, 0.2062, 0], ["Si", "4a", 0, 0, 0.25], ["Sb", "8h", 0.1483, 0.6483, 0]], "relaxed_in": "r²SCAN", "starting_structure": "a calculated one from the Materials Project"}, "ground_state": {"method": "r²SCAN", "program": "dft", "energy_above_hull_meV_per_atom": 8, "magnetic_order": "antiferromagnetic"}, "notes_on_the_results": {"notes": ["With 2% less and more volume (steps of 0.02 in ln V), and the shape and atoms relaxed, in the same magnetic order, the pressure changes by +1.84 and −1.68 GPa, which is a bulk modulus of 88.2 GPa. Each 1% of volume changes a by 0.37% and c by 0.26%.", "The integral of the spin density's size, which is 1.07 μB per atom, changes by −5.83% when squeezed and by +5.42% when stretched, so d ln m/d ln V is 2.81."]}, "run_times": {"this_property": ["r²SCAN relaxation in a fixed cell, 5 runs (14 atoms, 375 k-points, spin-polarised): from 23 s (1 step) to 50 s (4 steps) on 16 vCPUs (AMD EPYC), summing to 2.9 min."]}}